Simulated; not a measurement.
{"formula": "BaBi(BF4)F6", "space_group": "Pnma", "property": "electric field gradients and quadrupole couplings", "method": {"name": "r²SCAN", "program": "dft", "known_error": "In our tests on 74 crystals, 83 quadrupole couplings of various elements lay typically 10% from the measured ones, and within 25% four times in five, though small ones can be far off."}, "notes": ["The gradients are for atoms at rest. Vzz is the tensor's principal value of largest size. A coupling is the size of eQVzz/h, for the isotope's tabulated quadrupole moment Q (Stone, IAEA, INDC(NDS)-0833, 2021, and for Bi arXiv:2503.19488). A site's number counts its element's sites in the structure's order. The gradients are calculated with harder PAW data than usual, which can change the gradients at elements other than Bi by about a tenth.", "Spin–orbit coupling is left out, which can move the gradients at and beside Bi. In our tests it moved some heavy elements' by next to nothing, and Bi's in Bi₂Se₃ by over half.", "The remaining notes are on the crystal's structure and ground state.", "The gap of a halide in r²SCAN is typically 25 to 35% too narrow, by our tests."], "structure": {"cell": {"a": 10.812, "b": 6.785, "c": 11.75}, "sites": [["Ba", "4c", 0.2198, 0.25, 0.0932], ["Bi", "4c", 0.4992, 0.25, 0.7889], ["B", "4c", 0.3446, 0.25, 0.4199], ["F", "4c", 0.104, 0.25, 0.8504], ["F", "4c", 0.3011, 0.25, 0.308], ["F", "4c", 0.3964, 0.25, 0.9311], ["F", "4c", 0.4745, 0.25, 0.4193], ["F", "8d", 0.1036, 0.0379, 0.6416], ["F", "8d", 0.1122, 0.5429, 0.2231], ["F", "8d", 0.1979, 0.5821, 0.9765]], "relaxed_in": "r²SCAN", "starting_structure": "a guess, made by putting other elements into another crystal's structure, and relaxing or resizing it with learned potentials"}, "values": {"sites": {"Ba": {"Vzz_1e21_V_per_m2": -3.36, "asymmetry": 0.48, "isotope": "137Ba", "quadrupole_coupling_size_MHz": 19.1, "highest_NQR_line_MHz": 9.93}, "Bi": {"Vzz_1e21_V_per_m2": -2.45, "asymmetry": 0.79, "Vzz_axis": "towards a neighbouring F", "isotope": "209Bi", "quadrupole_coupling_size_MHz": 25.0, "highest_NQR_line_MHz": 3.94}, "B": {"Vzz_1e21_V_per_m2": 0.072, "asymmetry": 0.02, "isotope": "11B", "quadrupole_coupling_size_MHz": 0.071, "highest_NQR_line_MHz": 0.035}, "F1": {"Vzz_1e21_V_per_m2": 19.4, "asymmetry": 0.02}, "F2": {"Vzz_1e21_V_per_m2": 15.4, "asymmetry": 0.02}, "F3": {"Vzz_1e21_V_per_m2": 17.9, "asymmetry": 0.02}, "F4": {"Vzz_1e21_V_per_m2": 15.2, "asymmetry": 0.0}, "F5": {"Vzz_1e21_V_per_m2": 18.3, "asymmetry": 0.02}, "F6": {"Vzz_1e21_V_per_m2": 18.0, "asymmetry": 0.01}, "F7": {"Vzz_1e21_V_per_m2": 15.3, "asymmetry": 0.04}}}, "ground_state": {"method": "r²SCAN", "program": "dft", "energy_above_hull_meV_per_atom": 0, "magnetic_order": "none"}, "notes_on_the_results": {"notes": ["By Löwdin's projections, Bi's p orbital along the axis of Vzz holds 0.45 electrons, and the two across it 0.45 each on average. These counts move charge from anions to cations, so they compare only between sites with like neighbours, and to about 0.03 electron. In our tests an imbalance of under 0.2 electron followed the gradient poorly."]}, "run_times": {"this_property": ["r²SCAN single point with electric field gradients (52 atoms, 54 k-points, 800 eV cutoff): 61 s on 16 vCPUs (AMD EPYC).", "r²SCAN single point (52 atoms, 54 k-points): 2.0 min on 16 vCPUs (Intel Xeon).", "Together these used 48 vCPU-minutes."]}}